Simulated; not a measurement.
{"formula": "AgAsSe2", "space_group": "R-3", "property": "Bader charges", "method": {"name": "r²SCAN+rVV10, with Bader's analysis of the density", "program": "our DFT code", "known_error": "In our tests on over 100 crystals, our DFT code's and VASP's mean charges of an element differed by 0.01 e in the median, and by about 0.3 e at most, in perchlorates, where our DFT code's match a calculation with all the electrons."}, "notes": ["Sites are numbered by element in the order of the structure's list, and are given only where an element's atoms differ by 0.05 e or more.", "A Bader charge is not an oxidation state: in a salt it's usually smaller, and in an alloy it also counts how the atoms share the space.", "Our own script averages the atoms' charges, and gives any maximum of the density on a bond between two like atoms of a non-metal or metalloid to those atoms.", "The remaining notes are on the crystal's structure and ground state.", "r²SCAN+rVV10 puts Cu's and Ag's filled d levels too high, so such a compound's gap is typically 0.6 to 1.1 eV too narrow, and can close."], "values": {"mean_charges_e": {"Ag": 0.36, "As": 0.5, "Se": -0.43}, "charges_of_unlike_sites_e": {"Se1": -0.49, "Se2": -0.36}, "mean_basin_volumes_Å3": {"Ag": 20.5, "As": 22.9, "Se": 26.1}}, "structure": {"cell": {"a": 14.504, "c": 9.435}, "sites": [["Ag", "18f", -0.0002, 0.4159, 0.3249], ["As", "18f", 0.0458, 0.1638, 0.3093], ["Se", "18f", 0.0199, 0.4394, 0.829], ["Se", "18f", 0.0441, 0.1625, 0.8199]], "relaxed_in": "r²SCAN+rVV10", "starting_structure": "a calculated one from the Alexandria database"}, "ground_state": {"method": "r²SCAN+rVV10", "program": "our DFT code", "energy_above_hull_meV_per_atom": 0, "magnetic_order": "none"}, "run_times": {"this_property": ["Our DFT code, r²SCAN+rVV10 single point with Bader charges (24 atoms, 80 k-points): 34 s on 16 vCPUs (Intel Xeon)."]}}